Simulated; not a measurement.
{"guest": "W", "face": "Rh(100)", "about": "W in place of Rh, from the face inwards. That bears on whether it gathers at the face of a growing film of Rh, or is buried in it.", "method": "Plane-wave PAW DFT in VASP 6.6.1, with its usual datasets at 450 eV. rev-vdW-DF2 made the structures, from the proposals of the learned potential PET-MAD. RPBE, BEEF-vdW and r²SCAN+rVV10 are single points on those, with all lengths scaled to each one's own lattice. The face is an ideal one, in a small cell with no other defect, and energies are electronic unless they say otherwise. The slab is Rh48, 9.4 Å thick with its lowest 16 atoms held, in a cell of 0.58 nm² by 23 Å. Its k-mesh is 3×3 for structures and 5×5 for energies, which are extrapolated from a Gaussian smearing of 0.2 eV, and have a dipole correction. The slab's runs have no spin, and each state was tested for a magnet from one start in rev-vdW-DF2. Against rev-vdW-DF2's, lengths are +1.2% in RPBE, +1.2% in BEEF-vdW, -0.3% in r²SCAN+rVV10. The guest is counted from solid W, and the atom that it replaces from solid Rh.", "search": "One Rh atom was replaced in each of 3 of its planes. At each site, PET-MAD relaxed 32 starts up to 1.5 Å off the site, and DFT the lowest one or two that stayed within 2.4 Å of it and left the other atoms on theirs. Any structure in which whole planes of the film had slid was set aside, even if lower, since these values are for the unfaulted film. The guest may be lower between the atoms, on top of the face, or where a neighbour has filled the site, none of which is sought here, and nor is any barrier.", "known_errors": ["Our check against measurements, mostly quoted ones, had only lone atoms in pure metals, with no halogen and only two on a lattice site. It added the interstitials' zero-point energies. For the deepest H's energy against the enthalpy of solution in the bulk, in 14 cases (H), rev-vdW-DF2 was off by a mean 0.11 eV (24% of their mean size), and by 21% in the changes between them, which met our mark. The first figure is 42% in RPBE, 52% in BEEF-vdW and 23% in r²SCAN+rVV10. For the face's state against the deepest, beside the enthalpy of segregation, in 15 cases (C, S, Si and H), rev-vdW-DF2 was off by a mean 0.29 eV (23% of their mean size), and by 56% in the changes between them, which missed our mark. The first figure is 25% in RPBE, 25% in BEEF-vdW and 30% in r²SCAN+rVV10. Those on a lattice site were off by 0.70 eV (50%) and 0.75 eV (79%), against measurements that we had marked beforehand as weak.", "In random samples, the differences between a case's states and tops moved by a mean 0.01 eV (1% of their mean size) and at most 0.10 eV, in 174 cases, with two more k-points each way in rev-vdW-DF2. Lone atoms' formation energies then moved by a mean 0.01 eV (1% of their mean size) and at most 0.14 eV, in 171 cases. The Bader charges' grid wasn't tested.", "Our DFT code, a second code with its own datasets, differed on the energies between states and tops by a mean 0.02 eV (1% of their mean size) and at most 0.14 eV, in 122 cases, and in r²SCAN+rVV10 by a mean 0.02 eV (1% of their mean size) and at most 0.15 eV, in 122 cases. It didn't repeat the formation energies.", "On lattice sites, a larger slab moved those differences in rev-vdW-DF2 by a mean 0.11 eV (13% of their mean size) and at most 0.53 eV, in 18 cases, and the formation energies by a mean 0.09 eV (5% of their mean size) and at most 0.59 eV, in 20 cases.", "Between the atoms, a larger slab moved those differences in rev-vdW-DF2 by a mean 0.08 eV (4% of their mean size) and at most 0.37 eV, in 9 cases, and the formation energies by a mean 0.05 eV (4% of their mean size) and at most 0.20 eV, in 9 cases.", "With three times the starts, on the same potential, 1 of 119 states and 1 of 15 tops were new or over 0.05 eV lower."], "sites": [{"site_under_the_outermost_atoms_Å": 0.0, "the_guest_lies": "in the site", "formation_energy_eV": {"rev-vdW-DF2": -0.13, "RPBE": -0.03, "BEEF-vdW": 0.05, "r²SCAN+rVV10": -0.08, "range": "0.18 eV, of values near zero", "signs": "differ"}, "energy_over_that_at_3.7_Å_eV": {"rev-vdW-DF2": 0.75, "RPBE": 0.81, "BEEF-vdW": 0.87, "r²SCAN+rVV10": 0.76, "range": "0.12 eV, 15% of their mean size", "signs": "agree"}, "in_rev-vdW-DF2": {"move_off_the_site_Å": 0.05, "height_over_the_clean_face's_outermost_atoms_Å": -0.05, "nearest_neighbours_Å": {"Rh": [2.59, 2.59, 2.59, 2.59, 2.63, 2.63, 2.64, 2.64]}, "bader_charge_e": 0.9, "largest_move_of_a_film_atom_Å": 0.07, "it_and_its_neighbours_Å": "W 0.00 0.00 -0.05; Rh 0.00 1.90 -1.81; Rh -1.90 0.00 -1.81; Rh 1.90 0.00 -1.81; Rh 0.00 -1.90 -1.81; Rh -1.86 1.86 0.03; Rh 1.86 1.86 0.03; Rh -1.86 -1.86 0.03; Rh 1.86 -1.86 0.03"}}, {"site_under_the_outermost_atoms_Å": 1.8, "the_guest_lies": "in the site", "formation_energy_eV": {"rev-vdW-DF2": -1.39, "RPBE": -1.37, "BEEF-vdW": -1.32, "r²SCAN+rVV10": -1.39, "range": "0.07 eV, 5% of their mean size", "signs": "agree"}, "energy_over_that_at_3.7_Å_eV": {"rev-vdW-DF2": -0.5, "RPBE": -0.52, "BEEF-vdW": -0.49, "r²SCAN+rVV10": -0.56, "range": "0.07 eV, 14% of their mean size", "signs": "agree"}, "in_rev-vdW-DF2": {"move_off_the_site_Å": 0.07, "height_over_the_clean_face's_outermost_atoms_Å": -1.75, "nearest_neighbours_Å": {"Rh": [2.6, 2.6, 2.6, 2.6, 2.68, 2.68, 2.68, 2.68, 2.73, 2.73, 2.73, 2.73]}, "bader_charge_e": 1.12, "largest_move_of_a_film_atom_Å": 0.02, "it_and_its_neighbours_Å": "W 0.00 0.00 -1.75; Rh 0.00 1.91 0.01; Rh -1.91 0.00 0.01; Rh 0.00 -1.91 0.01; Rh 1.91 0.00 0.01; Rh -1.90 1.90 -1.83; Rh -1.90 -1.90 -1.83; Rh 1.90 1.90 -1.83; Rh 1.90 -1.90 -1.83; Rh -1.89 0.00 -3.72; Rh 0.00 1.89 -3.72; Rh 1.89 0.00 -3.72; Rh 0.00 -1.89 -3.72"}}, {"site_under_the_outermost_atoms_Å": 3.7, "the_guest_lies": "in the site", "formation_energy_eV": {"rev-vdW-DF2": -0.88, "RPBE": -0.85, "BEEF-vdW": -0.82, "r²SCAN+rVV10": -0.83, "range": "0.06 eV, 7% of their mean size", "signs": "agree"}, "in_rev-vdW-DF2": {"move_off_the_site_Å": 0.0, "height_over_the_clean_face's_outermost_atoms_Å": -3.73, "nearest_neighbours_Å": {"Rh": [2.68, 2.68, 2.68, 2.68, 2.68, 2.68, 2.68, 2.68, 2.69, 2.69, 2.69, 2.69]}, "bader_charge_e": 1.04, "largest_move_of_a_film_atom_Å": 0.06, "it_and_its_neighbours_Å": "W 0.00 0.00 -3.73; Rh 0.00 -1.89 -5.63; Rh 1.89 0.00 -5.63; Rh -1.89 0.00 -5.63; Rh 0.00 1.89 -5.63; Rh 0.00 -1.88 -1.82; Rh 1.88 0.00 -1.82; Rh -1.88 0.00 -1.82; Rh 0.00 1.88 -1.82; Rh 1.90 -1.90 -3.72; Rh -1.90 -1.90 -3.72; Rh 1.90 1.90 -3.72; Rh -1.90 1.90 -3.72"}}], "run_times": ["rev-vdW-DF2 single points on a crystal at several volumes in VASP, 2 runs (1 atoms): 361 to 403 s each on 16 vCPUs (AMD EPYC).", "RPBE single points on a crystal at several volumes in VASP, 2 runs (1 atoms): 21 to 28 s each on 16 vCPUs (AMD EPYC, Intel Xeon).", "BEEF-vdW single points on a crystal at several volumes in VASP, 2 runs (1 atoms): 228 to 242 s each on 16 vCPUs (Intel Xeon).", "r²SCAN+rVV10 single points on a crystal at several volumes in VASP, 2 runs (1 atoms): 82 to 94 s each on 16 vCPUs (AMD EPYC).", "a search with the learned potential PET-MAD, 4 runs (48 atoms): 43 to 57 s each on 16 vCPUs (AMD EPYC, Intel Xeon).", "rev-vdW-DF2 relaxation of a slab in VASP, with the learned potential PET-MAD choosing the steps, 5 runs (48 atoms): 665 to 1,049 s each on 16 vCPUs (AMD EPYC).", "rev-vdW-DF2 single point on a slab in VASP, with Bader's charges by critic2, 4 runs (48 atoms): 820 to 1,799 s each on 16 vCPUs (AMD EPYC).", "RPBE, BEEF-vdW and r²SCAN+rVV10 single points on a slab in VASP, 4 runs (48 atoms): 3,917 to 4,822 s each on 16 vCPUs (AMD EPYC, Intel Xeon).", "rev-vdW-DF2 test for spin in VASP, 4 runs (48 atoms): 1,436 to 4,755 s each on 16 vCPUs (AMD EPYC, Intel Xeon)."]}